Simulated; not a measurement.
{"formula": "Fe2B7", "space_group": "Pbam", "property": "plasma frequency and Fermi velocity", "method": {"name": "r²SCAN", "program": "The DFT code and BoltzTraP2 26.3.1", "known_error": "In our tests on 28 metals, its plasma frequencies missed the measured ones by 13% in the median and were mostly too high, most of all in the magnets Fe and FeSn, at 1.7 and 2.6 times the measured."}, "notes": ["BoltzTraP2 interpolated the bands from 2254 irreducible k-points. The sums over the Fermi surface are at 300 K, without spin–orbit coupling. The plasma frequency is Drude's, unscreened. All electrons are taken to have one mean free path λ, which isn't calculated. Correlations that make electrons heavier are left out.", "These are the figures of the magnetic order that is given, and can change much with that order.", "The remaining notes are on the crystal's structure and ground state.", "The measured crystal that matches it was made under high pressure, and may be only metastable at normal pressure.", "r²SCAN puts the magnetic metals Cr, Fe and Co too low in energy beside many of their compounds, so one that has been made can seem unstable, most of all where that element is among its competing phases.", "r²SCAN can give a metal moments that are too large, or that the real one lacks, and can choose the wrong order."], "caution": "The crystal's structure or ground state is in some doubt; see the notes after the results.", "values": {"plasma_frequency_eV": 1.43, "rms_fermi_velocity_1e5_m_per_s": 1.78, "resistivity_times_mean_free_path_1e-16_ohm_m2": 47.2, "lowest_plasma_frequency_eV": 1.01, "highest_plasma_frequency_eV": 1.62, "resistivity_times_mean_free_path_along_best_axis_1e-16_ohm_m2": 35.6, "resistivity_times_mean_free_path_along_worst_axis_1e-16_ohm_m2": 82.3}, "structure": {"cell": {"a": 10.579, "b": 16.985, "c": 2.867}, "sites": [["Fe", "4g", 0.0319, 0.2216, 0], ["Fe", "4g", 0.11, 0.9667, 0], ["Fe", "4h", 0.1784, 0.6215, 0.5], ["Fe", "4h", 0.2336, 0.3843, 0.5], ["B", "4g", 0.0573, 0.5537, 0], ["B", "4g", 0.1004, 0.4451, 0], ["B", "4g", 0.1383, 0.838, 0], ["B", "4g", 0.1444, 0.7195, 0], ["B", "4g", 0.2078, 0.1792, 0], ["B", "4g", 0.2125, 0.2884, 0], ["B", "4g", 0.2116, 0.5223, 0], ["B", "4h", 0.0254, 0.3992, 0.5], ["B", "4h", 0.0375, 0.0478, 0.5], ["B", "4h", 0.0445, 0.7008, 0.5], ["B", "4h", 0.0533, 0.8685, 0.5], ["B", "4h", 0.1082, 0.302, 0.5], ["B", "4h", 0.124, 0.1404, 0.5], ["B", "4h", 0.194, 0.0367, 0.5]], "relaxed_in": "r²SCAN", "starting_structure": "a measured one from the Crystallography Open Database"}, "ground_state": {"method": "r²SCAN", "program": "dft", "energy_above_hull_meV_per_atom": 15, "magnetic_order": "antiferromagnetic", "kind_of_order_is_decided_in_this_method": false}, "notes_on_the_results": {"notes": ["The plasma frequency is 1.62 eV along c, 1.57 along a and 1.01 along b, with a root mean square of 1.43. On their own k-mesh, these sums have 0.18 states per eV and atom at the Fermi level.", "The resistivity times λ is 35.6 × 10⁻¹⁶ Ω m² along c, 42.8 along a and 82.3 along b, with a harmonic mean of 47.2.", "The remaining notes are on the crystal's structure and ground state.", "The magnetic order is undecided, since the lowest states are too close to rank with confidence.", "Against the structure on which the magnetic orders were first compared, the lowest one's relaxation shifts atoms by up to 0.10 Å."]}, "run_times": {"this_property": ["r²SCAN single point with band energies, 24 runs (72 atoms, 216 k-points, spin-polarised): from 2.6 min (bands at 46 k-points) to 6.0 min (bands at 282 k-points) on 16 vCPUs (AMD EPYC), summing to 1.7 h.", "BoltzTraP2, band interpolation and Boltzmann transport, 5 runs (72 atoms, 22 bands): from 3 s (46 irreducible k-points) to 25 s (2,254 irreducible k-points) on 4 vCPUs (AMD EPYC), summing to 44 s.", "Together these used 27 vCPU-hours."]}}